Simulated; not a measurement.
{"formula": "Pr3Mn2Sb3O14", "space_group": "R-3m", "property": "relaxed structure and formation energy", "method": {"name": "r²SCAN+U (U = 1.7 eV on Mn)", "program": "our DFT code", "known_error": "On oxides and halides with a U in our tests, it missed measured formation enthalpies by 0.03 eV per atom and volumes by 1% on average. Its competing phases and elements may have used one too. Put on one zero, their energies agreed within 0.13 meV per atom in nine of ten, but about one magnetic run in fifty ended in another state."}, "notes": ["A learned potential took the relaxation's first steps, and DFT finished it. No distortion of lower symmetry was looked for, except any that an order of spins or orbitals brings, so the crystal may be unstable against one.", "The values with spin–orbit coupling rest on a further run, with no atom moved and the spins started along c. All the others leave it out.", "The hull is built from a list of measured and predicted phases of these elements, in the same method. Most of those were relaxed by a learned potential and then loosely by DFT, which in a few left the potential's cell as it was.", "The energies of the metals with a U, and of O₂, F₂ and Cl₂, each have a shift that is fitted to measured formation enthalpies.", "A label such as Mn1 counts that element's sites, in the structure's order.", "Our list of phases has no other structure of this formula, so none was compared.", "Pr is calculated as trivalent, with its 4f electrons held in the core, so their moment and levels are left out. Its PAW file is pslibrary's, regenerated with an added f projector that was set by agreement with VASP.", "Holding 4f in the core leaves false steps in formation energy from one lanthanide to the next. In our tests against measurement, and relative to La₂O₃, the sesquioxides in plain r²SCAN are bound too weakly by 0.4 eV for each Pr, 0.25 for Nd and 0.1 for Sm, and too strongly by up to 0.1 for Tb to Er and 0.2 for Tm. Gd's and Lu's, with 4f in the valence, are 0.15 and 0.2 too weak on that scale. The steps are smaller in alloys. The energy above the hull mostly cancels these steps. A frozen 4f shell overstates the lanthanides' contraction. In our r²SCAN tests against measured cells, insulators' volumes were typically 2% too large with Pr or Nd and 1 to 2% too small with Dy to Tm, against 0.5% too large with Y, La or Lu. Pr's filled 4f level can really lie above the anions' bands, and narrow the gap greatly. Pr₂O₃'s measured optical gap is 3.9 eV (quoted by Boust et al., arXiv:2110.00400), while in our test HSE06 gave 5.3 with Pr's 4f shell frozen.", "In our tests on oxides of divalent Mn or Ni, the gap in r²SCAN with a U was mostly too narrow, by up to 1.8 eV.", "Its values with spin–orbit coupling are our DFT code's without it, plus the changes that VASP finds in r²SCAN+U, since our DFT code can't add it with our PAW files that hold 4f electrons in the core.", "r²SCAN+U can choose the wrong magnetic order, or give one to a crystal that really has none."], "caution": "Some of these results are doubtful; see the notes after them.", "structure": {"cell": {"a": 7.544, "c": 17.688}, "sites": [["Pr", "9d", 0.5, 0, 0.5], ["Mn", "3a", 0, 0, 0], ["Mn", "3b", 0, 0, 0.5], ["Sb", "9e", 0.5, 0, 0], ["O", "6c", 0, 0, 0.1133], ["O", "18h", 0.1314, 0.8686, 0.686], ["O", "18h", 0.1477, 0.8523, 0.4422]], "relaxed_in": "r²SCAN+U (U = 1.7 eV on Mn)", "before_relaxation": {"source": "a calculated one from the Materials Project", "space_group": "R-3m", "cell": {"a": 7.614, "c": 17.892}, "sites": [["Pr", "9d", 0.5, 0, 0.5], ["Mn", "3a", 0, 0, 0], ["Mn", "3b", 0, 0, 0.5], ["Sb", "9e", 0.5, 0, 0], ["O", "6c", 0, 0, 0.1152], ["O", "18h", 0.1331, 0.8669, 0.6865], ["O", "18h", 0.1481, 0.8519, 0.4426]]}}, "values": {"formation_energy_eV_per_atom": -2.556, "energy_above_hull_meV_per_atom": 0, "band_gap_eV": 1.53, "gap_is_direct": true, "least_direct_gap_eV": 1.53, "density_g_per_cm3": 6.41, "volume_Å3_per_atom": 13.21, "magnetic_order_without_4f_moments": "ferrimagnetic", "kind_of_order_is_decided_in_this_method": false, "net_moment_without_4f_moments_μB_per_formula_unit": 0.0, "formation_energy_with_spin_orbit_eV_per_atom": -2.547, "band_gap_with_spin_orbit_eV": 1.51, "dimensions_of_bonding": 3, "is_polar": false, "nearest_neighbours_Å": {"Sb–O": 1.94, "Mn–O": 2.0, "Pr–O": 2.37}, "neighbours": {"Pr": "8 O (2 at 2.37, 4 at 2.53 and 2 at 2.65 Å)", "Mn1": "8 O (2 at 2.00 and 6 at 2.66 Å, the nearest two 180° apart)", "Mn2": "6 O at 2.18 Å [MnO₆ octahedron, angles 80 to 100°]", "Sb": "6 O (2 at 1.94 and 4 at 2.02 Å) [SbO₆ octahedron, angles 85 to 95°]", "O1": "1 Mn at 2.00 Å and 3 Pr at 2.37 Å", "O2": "2 Sb at 2.02 Å (138° apart), 1 Pr at 2.65 Å and 1 Mn at 2.66 Å", "O3": "1 Sb at 1.94 Å, 1 Mn at 2.18 Å (Sb–O–Mn 125°) and 2 Pr at 2.53 Å"}, "shortest_distances_of_other_pairs_Å": {"Pr–Mn": 3.67, "Pr–Sb": 3.67, "Mn–Sb": 3.67, "Pr–Pr": 3.77, "Sb–Sb": 3.77}, "lowest_mixture_of_other_formulas": [{"formula": "PrSbO4", "space_group": "P2_1/c", "share_of_atoms": 0.623, "formation_energy_eV_per_atom": -2.628, "structure_is_from": "the Materials Project"}, {"formula": "Mn3O4", "space_group": "I4_1/amd", "share_of_atoms": 0.182, "formation_energy_eV_per_atom": -2.061}, {"formula": "Pr3Sb5O12", "space_group": "I-43m", "share_of_atoms": 0.13, "formation_energy_eV_per_atom": -2.412, "structure_is_from": "the Materials Project"}, {"formula": "PrMnO3", "space_group": "Pnma", "share_of_atoms": 0.065, "formation_energy_eV_per_atom": -2.944, "structure_is_from": "the Materials Project"}], "energy_above_that_mixture_meV_per_atom": -39}, "notes_on_the_results": {"notes": ["Through its 8 O, Pr shares edges with 4 Pr, 4 Mn and 4 Sb. Through its 8 O, Mn1 shares edges with 6 Pr and 6 Sb. Through its 6 O, Mn2 shares edges with 6 Pr, and corners with 6 Sb. Through its 6 O, Sb shares edges with 4 Pr and 2 Mn, and corners with 2 Mn and 4 Sb (Sb–O–Sb 138°).", "The formation energy is relative to double hcp Pr, Mn's fitted energy, rhombohedral Sb and O₂'s fitted energy.", "The relaxed crystal is itself among the listed phases, one from the Materials Project, and the Materials Project or the COD lists a sample in its space group.", "The magnetic order is undecided, since the lowest states are too close to rank with confidence.", "Occupations of the d shells' natural orbitals, out of 1 for each spin, with U = 1.7 eV on Mn: Mn1, majority 1.00 × 4, 0.96 and minority 0.11, 0.04 × 2, 0.02 × 2; Mn2, majority 1.00 × 2, 0.99 × 3 and minority 0.09 × 2, 0.03 × 2, 0.02.", "The band gap is direct, at Γ. Both edges of the gap belong to the spin of the negative moments.", "In VASP's r²SCAN+U, the gap with spin–orbit coupling is 1.39 eV, against 1.41 eV without it."]}, "run_times": {"relaxation_and_ground_state": ["The learned potential PET-OMat, first guess at the structure, which DFT may not use (22 atoms): 8 s on 4 vCPUs (Intel Xeon).", "Our DFT code, r²SCAN+U single point, 4 runs (22 atoms, spin-polarised): from 17 s (50 k-points, light settings) to 20 s (50 k-points) on 4 vCPUs (AMD EPYC), summing to 71 s.", "Our DFT code, r²SCAN+U single point, 9 runs (spin-polarised): from 13 s (22 atoms, 5×5×5 k-mesh) to 77 s (44 atoms, 108 k-points) on 16 vCPUs (AMD EPYC), summing to 4.7 min.", "Our DFT code, r²SCAN+U relaxation (22 atoms, 50 k-points, spin-polarised, 5 steps): 17 s on 16 vCPUs (AMD EPYC).", "Our DFT code, r²SCAN+U single point with band energies, 2 runs (22 atoms, 6×6×6 k-mesh, spin-polarised): 18 s (bands at 4 k-points) and 23 s (bands at 32 k-points) on 16 vCPUs (AMD EPYC)."]}}